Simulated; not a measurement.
{"step": "AlH(CH3)2I* + Cu* → AlH(CH3)I* + Cu(CH3)*", "face": "η₂-CuAl(001)", "about": "Part of a network of reactions for the thermal atomic layer deposition of CuAl on itself. The slab was cut from the crystal at rev-vdW-DF2's lattice (a = 12.064, b = 4.085, c = 6.914 Å), and is 11.3 Å thick, with its lowest 70% of atoms held and Al and Cu outermost. That cell is monoclinic, with β = 124.9°. In rev-vdW-DF2 it had the lowest surface energy of 43 endings of 6 low-index faces that aren't polar, each in its smallest cell, at chemical potentials midway between those of the film's equilibria with its two neighbouring solids. In rev-vdW-DF2's tests of this slab with Cl, CO and an adatom, a finer k-mesh than the energies' moved an energy of adsorption by up to 0.02 eV (1.6%), a wider cell (where the site was the same) by 0.01 eV (1.1%), and more held layers by 0.05 eV (3.6%), where the percentages are of those energies' mean size. The film is taken to be this form of the crystal, though it may grow in another, or be amorphous.", "method": "Plane-wave PAW DFT in our DFT code. rev-vdW-DF2 made the structures and vibrations, from starts that learned potentials proposed, and r²SCAN+rVV10, optB88-vdW and RPBE are single points on those structures. optB88-vdW is close kin to rev-vdW-DF2, so their agreement shows little, and RPBE has no dispersion, so it binds large fragments too weakly. A star marks what is adsorbed. Each fragment is alone in its cell on a clean face, where a film that grows is crowded and rough. Energies are electronic, with no zero-point energy unless they say so. The slab is Al60Cu55, with its lowest 80 atoms held, in a cell of 1.23 nm² by 30 Å, with a dipole correction. Its k-mesh is 2×2 shifted for structures and 3×3 shifted for energies, which are extrapolated from a Gaussian smearing of 0.2 eV. Each energy had a search for lower electronic states. rev-vdW-DF2's also tested for a magnet, and the other methods have spin only where it found one. Wavenumbers are with the slab held still, so by the reduced mass the stretch of a bond to one of its atoms is too low, by up to about half where that atom is much the lighter. Reactants and products are each at their lowest found, and apart, from runs that aren't among those timed here. Atoms count as bonded within 1.22 times the sum of their covalent radii plus 0.1 Å, and hollows of different stacking aren't told apart.", "search": "The learned potential PET-MAD began 18 scans and 40 guesses with the bonds half made, and refined the lowest, which it also tried at 24 other places. Another learned potential climbed from 32 copies of the lowest tops. DFT tried 2 of the lowest paths, and a lower one may exist. Moves between sites and conformers are taken to be faster than the step. One calculator jumped between all these structures, which is the likely cause of any warning on its trajectory's energy.", "known_errors": ["Against 15 barriers of small molecules on Ru, Rh, Ir and NiAl, derived from measurements (three are those of functionals that match molecular beams, one of them RPBE), the mean absolute error was 0.41 eV (46% of the mean size) in rev-vdW-DF2, 0.50 (55%) in r²SCAN+rVV10, 0.35 (39%) in optB88-vdW and 0.16 (18%) in RPBE. On average rev-vdW-DF2 put the 7 from the gas 0.56 eV (77%) too low, the 5 splittings on the surface 0.29 eV (31%) too low and the 3 recombinations 0.28 eV (22%) too high. In rev-vdW-DF2, 29 differences between them of over 0.2 eV (0.87 on average) were 58% off, and 86% had the right sign. So rev-vdW-DF2 missed our pass mark (0.2 eV and 25%, with differences under 50% off and 85% right in sign). RPBE met it. Trends between faces are barely tested. No measured case had a halogen, a precursor or a large ligand, or was on Mo or a silicide.", "In all 26 whole reactions that were checked against tabulated enthalpies (of metal halides, carbonyls and RuO₄), all four methods put the way from the gaseous precursor to the film too far uphill, by a mean 1.6 to 1.9 eV a molecule (47% to 57% of the mean size). Their spread doesn't show this error, and how it's shared among the steps is unknown.", "A random 162 steps were searched again on PET-MAD alone, about three times as hard and from another seed. In rev-vdW-DF2 its top was over 0.1 eV lower (about 14% of a typical barrier) in 24, and that much higher in 11. Only 10 of the lower ones were converged saddles that lead to the products, and those were at most 0.5 eV lower.", "As a test of the program alone, VASP made r²SCAN+rVV10 single points on the same structures for 1099 steps of smaller fragments without spin. Its barriers differed from our DFT code's by a mean 0.004 eV (0.6% of their mean size), and by at most 0.03."], "outcome": "The top is a saddle that was converged on DFT's forces, with a negative curvature along its mode. DFT relaxations from its two sides gave the structures before and after it. Those could stop at 0.05 eV/Å, so either may be a shelf and no true minimum.", "top_above_the_reactants_eV": {"rev-vdW-DF2": 0.64, "r²SCAN+rVV10": 0.35, "optB88-vdW": 0.83, "RPBE": 0.76, "range": "0.48 eV, 74% of their mean size (0.48 eV without RPBE)"}, "reaction_energy_eV": {"rev-vdW-DF2": -0.55, "r²SCAN+rVV10": -0.77, "optB88-vdW": -0.42, "RPBE": -0.41, "range": "0.36 eV, 67% of their mean size (0.35 eV without RPBE)", "signs": "agree"}, "rates": {"about": "By transition-state theory, at kT/h over the highest in free energy of the top and the two sides, with no tunnelling, diffusion or count of equivalent paths. Where two fragments meet, a constant is per site, and is to be multiplied by both coverages. The adsorbate's atoms vibrate harmonically on a rigid slab, with imaginary modes and those under 50 cm⁻¹ raised to that, which understates the entropy of what is loosely bound.", "°C": [200, 300, 400], "forward": {"rev-vdW-DF2_zero_point_change_to_the_top_eV": -0.02, "rev-vdW-DF2_prefactor_over_the_top_at_300_°C_per_s": "8.8e+11", "log10_rate_constant_per_s": {"rev-vdW-DF2": [5.3, 6.5, 7.3], "r²SCAN+rVV10": [8.4, 9.0, 9.5], "optB88-vdW": [3.3, 4.8, 5.9], "RPBE": [4.1, 5.4, 6.4], "range": [5.1, 4.2, 3.6], "range_without_RPBE": [5.1, 4.2, 3.6]}}, "backward": {"rev-vdW-DF2_zero_point_change_to_the_top_eV": -0.02, "rev-vdW-DF2_prefactor_over_the_top_at_300_°C_per_s": "6.2e+12", "log10_rate_constant_per_s": {"rev-vdW-DF2": [0.2, 2.4, 4.0], "r²SCAN+rVV10": [0.9, 3.0, 4.5], "optB88-vdW": [-0.5, 1.9, 3.5], "RPBE": [0.5, 2.6, 4.2], "range": [1.4, 1.1, 1.0], "range_without_RPBE": [1.4, 1.1, 1.0]}}}, "in_rev-vdW-DF2": {"apart": {"AlH(CH3)2I*": "H to 1 Al; I to 1 Al", "Cu*": "Cu to 3 Al and 2 Cu", "AlH(CH3)I*": "Al to 1 Al and 1 Cu; H to 1 Al; I to 1 Al", "Cu(CH3)*": "Cu to 3 Al and 2 Cu; C to 1 Al"}, "along_the_path": {"before": {"eV_against_the_top_on_the_structures_mesh": -0.09, "parting_Al1–C6_Å": 2.16, "forming_C6–Cu12_Å": 3.25, "bonded": "Al to 1 Al and 1 Cu; C to 1 Al; H to 1 Cu; Cu to 3 Al and 2 Cu"}, "top": {"eV_against_the_top_on_the_structures_mesh": 0.0, "parting_Al1–C6_Å": 2.75, "forming_C6–Cu12_Å": 3.12, "bonded": "Al to 1 Al and 1 Cu; C to 1 Al; H to 1 Cu; Cu to 3 Al and 2 Cu"}, "after": {"eV_against_the_top_on_the_structures_mesh": -1.03, "parting_Al1–C6_Å": 3.77, "forming_C6–Cu12_Å": 2.35, "bonded": "Al to 1 Al and 1 Cu; C to 1 Al; H to 1 Al; Cu to 3 Al and 2 Cu"}}, "at_the_top": {"bonds_to_the_slab_Å": {"Al1–Cu(s)": [2.42], "Al1–Al(s)": [2.85], "C6–Al(s)": [2.08], "H10–Cu(s)": [1.66], "Cu12–Cu(s)": [2.4, 2.67], "Cu12–Al(s)": [2.47, 2.51, 2.71]}, "own_bonds_Å": {"Al1–C2": 1.96, "Al1–H10": 1.79, "Al1–I11": 2.69, "Al1–Cu12": 2.69, "I11–Cu12": 2.58}, "bader_charge_e": -1.02, "bader_charges_e": {"Al1": 2.01, "C2": -0.72, "C6": -0.72, "I11": -0.55, "Cu12": -0.49}, "work_function_eV": {"clean": 4.09, "with_it": 4.13}, "d_band_centre_of_the_bonded_atoms_when_clean_eV": -3.59, "largest_move_of_a_slab_atom_Å": 0.43, "wavenumbers_cm-1": "62i 28 31 64 76 83 92 117 119 128 163 178 191 211 250 402 544 607 622 628 655 672 965 1172 1178 1235 1367 1394 1399 1404 2907 2935 2971 3007 3009 3017", "structure_Å": "Al1 0.00 0.00 2.49; C2 -1.48 -0.42 3.70; H3 -1.34 0.04 4.69; H4 -1.57 -1.51 3.83; H5 -2.44 -0.05 3.29; C6 -0.66 2.66 2.28; H7 -0.78 2.10 3.23; H8 0.19 3.34 2.42; H9 -1.59 3.25 2.18; H10 0.61 -1.46 1.65; I11 2.24 0.83 3.73; Cu12 1.96 1.33 1.22; Cu(s) 0.47 -0.65 0.21; Al(s) -0.57 1.83 0.38; Cu(s) 1.54 1.26 -1.15; Al(s) 2.82 3.34 -0.01; Al(s) 3.02 -0.50 -0.06"}}, "run_times": ["a search for a fragment's poses with the learned potential PET-MAD (126 atoms): 862 s on 16 vCPUs (AMD EPYC).", "a search for a step's saddles with the learned potential PET-MAD (127 atoms): 3,965 s on 16 vCPUs (Intel Xeon).", "rev-vdW-DF2 search for a saddle and its ends in our DFT code, with the learned potential PET-MAD choosing the steps (127 atoms): 11,815 s on 16 vCPUs (Intel Xeon).", "rev-vdW-DF2 relaxation of a slab in our DFT code (115 atoms): 109 s on 16 vCPUs (Intel Xeon).", "rev-vdW-DF2 single point on a slab in our DFT code, with a search for lower electronic states, 3 runs (115 to 127 atoms): 36 to 521 s each on 16 vCPUs (AMD EPYC).", "r²SCAN+rVV10 single point on a slab in our DFT code, with a search for lower electronic states, 2 runs (115 to 127 atoms): 228 to 348 s each on 16 vCPUs (AMD EPYC).", "optB88-vdW single point on a slab in our DFT code, with a search for lower electronic states, 2 runs (115 to 127 atoms): 135 to 262 s each on 16 vCPUs (AMD EPYC, Intel Xeon).", "RPBE single point on a slab in our DFT code, with a search for lower electronic states, 2 runs (115 to 127 atoms): 85 to 133 s each on 16 vCPUs (AMD EPYC, Intel Xeon).", "searches for saddles and their ends with a learned potential, and not DFT (127 atoms): 23 s on one shared H100.", "rev-vdW-DF2 force constants of an adsorbate by finite differences in our DFT code, 2 runs (127 atoms): 1,078 to 3,620 s each on 16 vCPUs (Intel Xeon)."]}